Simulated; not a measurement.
{"material": "amorphous SiO₂/largely crystalline HfO₂ with an oxide layer of 75% Tm and 25% Po", "family": "dipole layers between amorphous silica and largely crystalline hafnia", "design": {"dopant": "Po", "codopant": "Tm", "share": 75}, "added_cations_1e14_per_cm2": {"Po": 1.81, "Tm": 5.44}, "method": "Learned potentials made this structure. NEP89 quenched the two films, and PET-MAD relaxed them, and then, with every mass set to 25 u, melted the middle of the stack at 5000 K, held it at 3200 K for 4.5 ps, cooled it to 1400 K in 9 ps and then to 100 K, and relaxed it. r²SCAN in our DFT code at 500 eV (PAW, Γ point, dipole correction) then relaxed it for up to 12 steps, towards 0.12 eV/Å. Atoms tagged 0 stayed where the potentials put them, and those tagged 2 moved as one body. The undoped stacks' and crystalline oxides' values were calculated beforehand in our DFT code, with the same PAW files. A threshold shift is the vacuum step of a blank, which is the same stack with a layer of HfO₂, less this stack's. The learned potential is poor for open 4f shells, so it melted Lu in place of Tm, and only the DFT relaxation tells the two apart. There Tm is trivalent, with its 4f electrons held in the core, so their levels are left out of the gap.", "check_against_measurements": "This method missed its check: for six elements, differences between mean shifts were 0.32 V off, where 0.25 was allowed and predicting no change gives 0.44. That supports a large change's direction, and not its size. The other quantities are unchecked. No measured shift was compared for Po. No measured shift was compared for Tm.", "limits": "There is no silicon channel, gate metal or fixed charge, and the layer was put at the interface by hand. The potentials have no explicit long-range electrostatics. PET-MAD's energies favour large dipoles more than r²SCAN's do, so it probably exaggerates differences between layers. The slab's free faces can set its gap. The melt's height is fixed by an assumed volume for each oxide, which the added thickness mostly repeats.", "note": "This is one small glass. Its step scatters from glass to glass by 0.6 to 1.2 V, depending on the layer, so only the mean of many is a prediction. A state's shares are as our DFT code divides it among the atoms, and another division would give other shares.", "caution": "Some of these results are doubtful; see the notes after them.", "zero_of_the_shifts": "The blank only adds HfO₂ to HfO₂, which should shift nothing, yet its vacuum step lies 0.26 ± 0.05 V from that of the stack with no layer, for an unknown cause. So the zero of these shifts is unsure by about that much, and those from the blank were mostly more negative than the measured ones.", "threshold_shift_of_all_cells_V": {"mean": -0.529, "standard_error": 0.073, "cells": 125, "mean_from_the_stack_with_no_layer": -0.262}, "r2SCAN": {"vacuum_step_hafnia_less_silica_eV": -0.988, "slab_gap_eV": 2.977, "highest_filled_state_shares": {"O": 0.95, "Si": 0.0, "Hf": 0.04, "Tm": 0.0, "Po": 0.0}, "lowest_empty_state_shares": {"O": 0.44, "Si": 0.03, "Hf": 0.0, "Tm": 0.01, "Po": 0.51}, "threshold_shift_V": 0.037, "largest_force_left_eV_per_angstrom": 0.09, "dopants": {"Po": {"effective_coordination_number": 3.46, "oxygen_bond_angstrom": 2.057, "share_of_its_oxygens_on_Si": 0.71, "share_of_its_oxygens_on_Hf": 0.0}, "Tm": {"effective_coordination_number": 4.93, "oxygen_bond_angstrom": 2.196, "share_of_its_oxygens_on_Si": 0.33, "share_of_its_oxygens_on_Hf": 0.62}}, "Si_O_Si_bridges": 41, "oxygens_on_one_Si": 14, "O_O_bonds": 0}, "structure_from_the_learned_potentials": {"cell_angstrom": [10.5, 10.5, 29.0], "elements": "O O O O Si O O Si O O O Si O O Si O O Si O O O O O O O O O O Si O Si O Si O O Si O Si O O O O Si O Si O O Si O O Si Si Si O O Si O O O O O Si Si O Si Si O Si Si Si O O O O O O O O O O Hf Hf Hf Hf Hf O Hf O O Hf Hf O O O O O O O O Hf O O O Hf Hf O Hf O O Hf Hf O Hf O O Hf O O O O O O Hf O O Hf Hf Hf O O Hf Hf Hf O Hf O O O O O O O O O Tm Po O O O O O O Po O Tm O O O O Tm Tm Tm O Tm O", "tags": "010000101011000010001100101101100111011101101010101010001111111000110110212121212221211122121222221122121221111222212111122112112111222211111221111111111111111111111", "positions_angstrom": [[1.927, 1.31, 7.576], [7.632, 1.279, 11.444], [3.949, 4.829, 5.805], [0.362, 1.265, 5.455], [1.901, 1.433, 5.943], [4.692, 8.739, 5.321], [0.728, 5.857, 11.874], [2.369, 4.428, 5.935], [6.918, 5.93, 14.051], [0.579, 6.617, 7.378], [8.867, 7.454, 17.706], [8.329, 10.322, 11.55], [9.398, 4.539, 7.156], [5.057, 4.369, 8.005], [8.849, 8.543, 6.0], [2.846, 0.21, 5.428], [1.313, 9.121, 11.896], [0.757, 1.27, 8.692], [10.086, 7.746, 5.279], [2.122, 8.178, 5.8], [1.534, 1.497, 11.937], [2.417, 3.714, 15.969], [7.41, 8.107, 5.368], [7.438, 3.297, 8.381], [6.057, 5.317, 10.058], [5.612, 6.641, 6.614], [4.941, 7.826, 9.374], [3.648, 9.552, 11.176], [5.364, 5.053, 6.574], [2.98, 6.977, 11.587], [2.325, 5.524, 12.074], [6.166, 9.104, 7.439], [8.04, 3.655, 6.904], [5.699, 2.856, 10.309], [0.029, 5.052, 9.472], [8.717, 8.202, 9.204], [9.86, 1.13, 7.888], [0.823, 0.087, 11.424], [3.352, 1.663, 10.228], [0.977, 2.589, 9.626], [2.357, 2.89, 5.381], [7.458, 7.23, 9.314], [2.211, 9.068, 15.004], [6.804, 4.389, 6.093], [2.114, 2.561, 10.797], [1.598, 4.3, 7.39], [6.594, 0.817, 16.281], [5.981, 8.136, 6.131], [5.029, 0.906, 12.123], [1.528, 5.65, 5.18], [4.304, 0.451, 10.724], [9.491, 1.085, 6.3], [6.116, 3.947, 9.179], [8.904, 10.156, 5.849], [3.611, 9.394, 7.627], [0.962, 7.053, 5.861], [2.924, 5.223, 13.507], [9.922, 7.494, 10.072], [7.853, 9.486, 12.857], [0.811, 0.058, 9.786], [6.223, 7.363, 11.655], [8.188, 1.214, 16.45], [6.096, 6.934, 10.094], [8.875, 8.168, 7.574], [4.966, 9.235, 8.518], [0.256, 5.11, 7.894], [8.384, 9.568, 10.086], [10.102, 5.985, 10.71], [3.306, 9.262, 6.027], [2.817, 8.521, 12.114], [5.226, 0.019, 9.464], [8.444, 2.309, 6.08], [2.574, 6.644, 23.758], [2.572, 2.73, 19.705], [2.57, 1.395, 23.761], [2.655, 0.254, 20.084], [6.072, 9.085, 23.817], [8.294, 2.279, 17.716], [4.319, 1.435, 21.807], [2.502, 8.115, 19.922], [9.572, 5.273, 22.286], [4.322, 2.688, 23.391], [0.823, 7.937, 23.388], [9.556, 4.217, 18.452], [7.821, 7.938, 23.388], [0.585, 2.939, 17.845], [0.873, 6.926, 19.746], [9.635, 0.288, 20.14], [7.821, 1.437, 21.806], [0.822, 2.687, 23.389], [0.804, 1.663, 19.662], [2.573, 9.085, 23.82], [0.731, 5.614, 18.148], [0.824, 4.159, 22.0], [0.818, 1.436, 21.805], [2.572, 3.836, 23.818], [9.571, 6.642, 23.759], [7.819, 6.687, 21.804], [6.025, 5.537, 20.111], [2.602, 9.532, 18.38], [6.07, 6.644, 23.758], [9.572, 3.833, 23.812], [4.174, 8.257, 18.145], [2.574, 0.023, 22.292], [9.655, 9.474, 18.47], [6.072, 1.395, 23.761], [6.072, 5.274, 22.287], [0.834, 0.234, 18.232], [9.581, 8.075, 20.02], [7.938, 6.81, 19.647], [4.39, 1.634, 19.644], [7.822, 9.41, 22.001], [6.072, 0.024, 22.291], [9.573, 9.082, 23.812], [6.073, 3.835, 23.815], [7.77, 1.436, 19.7], [4.32, 6.685, 21.801], [4.913, 2.627, 14.318], [6.424, 8.257, 16.451], [8.703, 5.52, 11.412], [6.193, 2.778, 19.576], [4.322, 4.158, 22.001], [4.322, 7.936, 23.388], [4.385, 0.297, 18.086], [5.877, 4.908, 16.318], [7.822, 2.688, 23.389], [5.966, 9.312, 17.965], [5.828, 4.363, 18.269], [4.322, 9.408, 22.002], [2.515, 5.584, 20.16], [0.058, 6.899, 16.465], [4.275, 6.909, 19.681], [9.574, 0.023, 22.289], [0.826, 9.41, 22.002], [2.572, 5.273, 22.288], [7.822, 4.16, 21.999], [7.726, 10.198, 18.619], [6.29, 7.957, 19.456], [9.591, 5.48, 20.115], [7.752, 5.214, 18.201], [0.93, 9.958, 14.582], [9.572, 1.391, 23.761], [0.821, 6.684, 21.804], [9.526, 2.804, 19.892], [2.508, 4.192, 18.177], [7.935, 7.018, 12.756], [9.269, 7.65, 15.052], [0.845, 8.231, 17.98], [9.827, 4.901, 16.202], [4.194, 5.521, 18.238], [1.689, 7.606, 15.57], [9.081, 1.805, 15.193], [6.206, 2.502, 12.293], [4.424, 2.854, 17.718], [9.416, 9.802, 14.504], [3.055, 9.965, 16.108], [9.843, 0.184, 12.071], [2.529, 4.074, 11.226], [9.052, 10.278, 16.572], [4.552, 1.329, 16.084], [0.355, 3.118, 15.751], [4.159, 4.477, 14.998], [5.973, 0.352, 20.225], [7.397, 6.478, 16.125], [3.155, 8.722, 13.687]]}, "structure_after_r2SCAN": {"cell_angstrom": [10.5, 10.5, 29.0], "elements": "O O O O Si O O Si O O O Si O O Si O O Si O O O O O O O O O O Si O Si O Si O O Si O Si O O O O Si O Si O O Si O O Si Si Si O O Si O O O O O Si Si O Si Si O Si Si Si O O O O O O O O O O Hf Hf Hf Hf Hf O Hf O O Hf Hf O O O O O O O O Hf O O O Hf Hf O Hf O O Hf Hf O Hf O O Hf O O O O O O Hf O O Hf Hf Hf O O Hf Hf Hf O Hf O O O O O O O O O Tm Po O O O O O O Po O Tm O O O O Tm Tm Tm O Tm O", "tags": "010000101011000010001100101101100111011101101010101010001111111000110110212121212221211122121222221122121221111222212111122112112111222211111221111111111111111111111", "positions_angstrom": [[1.927, 1.31, 7.576], [7.649, 1.306, 11.406], [3.949, 4.829, 5.805], [0.362, 1.265, 5.455], [1.901, 1.433, 5.943], [4.692, 8.739, 5.321], [0.722, 5.851, 11.87], [2.369, 4.428, 5.935], [6.949, 5.665, 13.798], [0.579, 6.617, 7.378], [8.838, 7.25, 17.386], [8.313, 10.341, 11.441], [9.398, 4.539, 7.156], [5.057, 4.369, 8.005], [8.849, 8.543, 6.0], [2.846, 0.21, 5.428], [1.285, 9.038, 11.764], [0.757, 1.27, 8.692], [10.086, 7.746, 5.279], [2.122, 8.178, 5.8], [1.547, 1.44, 11.903], [2.26, 3.563, 15.656], [7.41, 8.107, 5.368], [7.438, 3.297, 8.381], [6.088, 5.319, 10.026], [5.612, 6.641, 6.614], [4.9, 7.807, 9.32], [3.597, 9.548, 11.017], [5.364, 5.053, 6.574], [2.953, 6.933, 11.345], [2.332, 5.521, 11.965], [6.166, 9.104, 7.439], [8.04, 3.655, 6.904], [5.679, 2.876, 10.318], [0.055, 5.058, 9.469], [8.709, 8.221, 9.19], [9.86, 1.13, 7.888], [0.828, 0.036, 11.372], [3.355, 1.664, 10.18], [0.944, 2.578, 9.632], [2.357, 2.89, 5.381], [7.433, 7.287, 9.369], [2.16, 8.944, 14.741], [6.804, 4.389, 6.093], [2.111, 2.529, 10.769], [1.598, 4.3, 7.39], [6.5, 0.611, 15.961], [5.981, 8.136, 6.131], [5.051, 0.862, 12.053], [1.528, 5.65, 5.18], [4.31, 0.449, 10.666], [9.491, 1.085, 6.3], [6.115, 3.937, 9.173], [8.904, 10.156, 5.849], [3.611, 9.394, 7.627], [0.962, 7.053, 5.861], [2.997, 5.298, 13.374], [9.894, 7.497, 10.072], [7.811, 9.431, 12.675], [0.833, 0.034, 9.741], [6.07, 7.322, 11.639], [8.076, 1.041, 16.135], [6.037, 6.93, 10.072], [8.875, 8.168, 7.574], [4.966, 9.235, 8.518], [0.256, 5.11, 7.894], [8.411, 9.637, 9.966], [10.102, 5.987, 10.696], [3.306, 9.262, 6.027], [2.803, 8.459, 11.91], [5.267, 0.027, 9.43], [8.444, 2.309, 6.08], [2.489, 6.426, 23.421], [2.476, 2.496, 19.385], [2.485, 1.177, 23.424], [2.592, 0.028, 19.763], [5.986, 8.866, 23.48], [8.18, 2.1, 17.396], [4.234, 1.217, 21.47], [2.432, 7.89, 19.601], [9.487, 5.055, 21.95], [4.237, 2.47, 23.054], [0.738, 7.719, 23.052], [9.46, 4.008, 18.156], [7.736, 7.719, 23.051], [0.478, 2.732, 17.52], [0.8, 6.716, 19.419], [9.549, 0.08, 19.8], [7.736, 1.219, 21.469], [0.737, 2.469, 23.052], [0.707, 1.454, 19.338], [2.487, 8.867, 23.483], [0.648, 5.409, 17.808], [0.738, 3.94, 21.664], [0.733, 1.218, 21.468], [2.487, 3.618, 23.481], [9.485, 6.423, 23.422], [7.734, 6.469, 21.467], [5.887, 5.3, 19.777], [2.536, 9.318, 18.079], [5.985, 6.426, 23.422], [9.487, 3.615, 23.475], [4.1, 8.04, 17.817], [2.489, -0.195, 21.955], [9.584, 9.28, 18.148], [5.986, 1.177, 23.424], [5.986, 5.056, 21.951], [0.77, 0.024, 17.919], [9.508, 7.877, 19.703], [7.889, 6.629, 19.339], [4.302, 1.407, 19.334], [7.736, 9.192, 21.664], [5.987, -0.194, 21.954], [9.487, 8.863, 23.475], [5.987, 3.617, 23.478], [7.672, 1.199, 19.376], [4.234, 6.467, 21.465], [4.842, 2.565, 14.118], [6.377, 7.98, 16.132], [8.713, 5.488, 11.377], [6.106, 2.544, 19.243], [4.236, 3.94, 21.664], [4.236, 7.718, 23.052], [4.34, 0.088, 17.78], [5.923, 4.637, 16.05], [7.737, 2.47, 23.052], [5.893, 9.064, 17.615], [5.754, 4.143, 17.981], [4.237, 9.19, 21.665], [2.439, 5.354, 19.802], [0.009, 6.715, 16.16], [4.19, 6.67, 19.33], [9.488, -0.195, 21.952], [0.74, 9.192, 21.665], [2.487, 5.055, 21.951], [7.736, 3.942, 21.663], [7.64, 9.958, 18.302], [6.216, 7.714, 19.11], [9.529, 5.275, 19.791], [7.68, 5.02, 17.933], [0.93, 9.904, 14.329], [9.487, 1.173, 23.424], [0.736, 6.466, 21.467], [9.435, 2.595, 19.578], [2.404, 3.975, 17.88], [7.84, 6.945, 12.626], [9.23, 7.494, 14.736], [0.782, 8.031, 17.665], [9.676, 4.74, 15.878], [4.106, 5.318, 17.825], [1.605, 7.486, 15.247], [8.919, 1.626, 14.846], [6.202, 2.469, 12.276], [4.31, 2.668, 17.39], [9.399, 9.694, 14.237], [2.993, 9.788, 15.873], [9.84, 0.143, 11.998], [2.494, 4.043, 11.185], [8.996, 10.146, 16.288], [4.445, 1.138, 15.803], [0.227, 2.956, 15.418], [4.084, 4.394, 14.89], [5.891, 0.128, 19.898], [7.416, 6.188, 15.867], [3.171, 8.628, 13.475]]}, "notes_on_the_results": {"known_limit": "Where our DFT code holds a lanthanide's 4f shell in the core, it uses pslibrary's PAW files with an added f projector. That projector was set by agreement with VASP, so a repeat in VASP isn't wholly independent. "}, "run_times": ["melt and quench of 2 cells with the learned potential PET-MAD, 64 runs (165 atoms): 2,279 to 7,648 s each on 4 vCPUs (AMD EPYC, Intel Xeon).", "r²SCAN relaxation in our DFT code, 127 runs (165 atoms): 363 to 1,879 s each on 16 vCPUs (AMD EPYC, Intel Xeon).", "HSE06 single point in our DFT code, 4 runs (165 atoms): 775 to 1,304 s each on 16 vCPUs (AMD EPYC, Intel Xeon)."]}